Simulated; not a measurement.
{"material": "amorphous SiO₂/largely crystalline HfO₂ with an oxide layer of 75% Zr and 25% Na", "family": "dipole layers between amorphous silica and largely crystalline hafnia", "design": {"dopant": "Zr", "codopant": "Na", "share": 25}, "added_cations_1e14_per_cm2": {"Na": 1.81, "Zr": 5.44}, "method": "Learned potentials made this structure. NEP89 quenched the two films, and PET-MAD relaxed them, and then, with every mass set to 25 u, melted the middle of the stack at 5000 K, held it at 3200 K for 4.5 ps, cooled it to 1400 K in 9 ps and then to 100 K, and relaxed it. r²SCAN at 500 eV (PAW, Γ point, dipole correction) then relaxed it for up to 12 steps, towards 0.12 eV/Å. Atoms tagged 0 stayed where the potentials put them, and those tagged 2 moved as one body. The undoped stacks' and crystalline oxides' values were calculated beforehand in the DFT code, with the same PAW files. A threshold shift is the vacuum step of a blank, which is the same stack with a layer of HfO₂, less this stack's.", "check_against_measurements": "This method missed its check: for six elements, differences between mean shifts were 0.32 V off, where 0.25 was allowed and predicting no change gives 0.44. That supports a large change's direction, and not its size. The other quantities are unchecked. No measured shift was compared for Na. No measured shift was compared for Zr.", "limits": "There is no silicon channel, gate metal or fixed charge, and the layer was put at the interface by hand. The potentials have no explicit long-range electrostatics. PET-MAD's energies favour large dipoles more than r²SCAN's do, so it probably exaggerates differences between layers. The slab's free faces can set its gap. The melt's height is fixed by an assumed volume for each oxide, which the added thickness mostly repeats.", "note": "This is one small glass. Its step scatters from glass to glass by 0.6 to 1.2 V, depending on the layer, so only the mean of many is a prediction. A state's shares are as the DFT code divides it among the atoms, and another division would give other shares.", "zero_of_the_shifts": "The blank only adds HfO₂ to HfO₂, which should shift nothing, yet its vacuum step lies 0.26 ± 0.05 V from that of the stack with no layer, for an unknown cause. So the zero of these shifts is unsure by about that much, and those from the blank were mostly more negative than the measured ones.", "threshold_shift_of_all_cells_V": {"mean": -0.462, "standard_error": 0.076, "cells": 128, "mean_from_the_stack_with_no_layer": -0.198}, "r2SCAN": {"vacuum_step_hafnia_less_silica_eV": -0.98, "slab_gap_eV": 4.131, "highest_filled_state_shares": {"Si": 0.0, "O": 0.95, "Hf": 0.04, "Zr": 0.0, "Na": 0.0}, "lowest_empty_state_shares": {"Si": 0.01, "O": 0.35, "Hf": 0.07, "Zr": 0.56, "Na": 0.0}, "threshold_shift_V": -0.647, "largest_force_left_eV_per_angstrom": 0.104, "dopants": {"Na": {"effective_coordination_number": 4.7, "oxygen_bond_angstrom": 2.457, "share_of_its_oxygens_on_Si": 0.6, "share_of_its_oxygens_on_Hf": 0.5}, "Zr": {"effective_coordination_number": 4.81, "oxygen_bond_angstrom": 2.05, "share_of_its_oxygens_on_Si": 0.39, "share_of_its_oxygens_on_Hf": 0.57}}, "Si_O_Si_bridges": 42, "oxygens_on_one_Si": 12, "O_O_bonds": 0}, "structure_from_the_learned_potentials": {"cell_angstrom": [10.5, 10.5, 29.0], "elements": "Si Si O O Si O O Si O Si Si Si O O O O Si Si O O O O Si O O O O O Si O Si O O O O O Si O Si O Si O O O O O O O O O Si O Si Si Si Si O Si O O O O O Si Si O O O O O O Si O O O O O O Hf O O O O O Hf O O Hf O Hf O O Hf O O O Hf Hf O Hf Hf O O Hf O O O O Hf Hf O Hf Hf Hf O O O O Hf O O O O O O O Hf O Hf Hf O O Hf O O O O Hf Hf Hf O Hf O O O O Zr Zr O Na O Zr O Zr O Zr O O O Na O Zr O O O", "tags": "100111101110010111010010101001011010100111000111111010001110000100111010112212212112222221111121121222211212222121211112221111112122212121211122111111111111111111111", "positions_angstrom": [[5.351, 3.166, 14.03], [10.06, 7.42, 6.328], [2.42, 7.739, 7.467], [3.785, 7.922, 9.674], [0.454, 3.536, 12.952], [0.677, 3.637, 9.403], [6.502, 4.375, 10.625], [6.4, 3.985, 6.875], [6.176, 0.256, 10.922], [2.263, 0.973, 12.192], [8.423, 2.218, 13.625], [7.18, 6.887, 6.022], [9.618, 8.591, 7.38], [1.675, 10.29, 13.183], [2.889, 2.609, 8.391], [0.883, 9.06, 9.74], [0.063, 4.847, 10.302], [7.686, 3.788, 9.668], [6.654, 5.325, 5.932], [0.679, 4.682, 11.81], [2.307, 5.9, 5.671], [6.117, 7.909, 5.291], [5.033, 4.659, 11.246], [0.992, 3.598, 6.865], [4.034, 4.187, 10.069], [8.722, 7.001, 5.462], [0.353, 6.451, 10.053], [6.251, 1.048, 8.439], [8.091, 9.01, 7.745], [7.878, 2.144, 9.941], [3.432, 8.661, 8.317], [3.884, 0.847, 12.14], [10.34, 8.264, 12.075], [0.709, 1.144, 8.312], [4.82, 3.861, 12.633], [4.889, 4.062, 7.444], [8.471, 7.597, 15.611], [2.571, 5.163, 8.145], [4.986, 8.916, 5.916], [2.223, 7.474, 11.624], [1.491, 0.015, 9.253], [8.212, 1.961, 18.016], [0.806, 8.001, 5.424], [0.138, 6.085, 7.089], [6.625, 2.439, 6.294], [6.042, 10.215, 13.436], [8.659, 0.711, 13.051], [0.0, 10.477, 15.169], [1.759, 0.77, 10.662], [8.977, 4.613, 10.169], [3.81, 7.572, 11.23], [2.778, 10.134, 8.31], [0.794, 7.824, 10.833], [1.266, 2.675, 8.2], [3.678, 4.028, 8.511], [6.469, 0.862, 6.814], [4.657, 6.229, 11.548], [5.156, 10.309, 12.107], [6.895, 2.721, 13.659], [7.447, 4.266, 8.074], [7.717, 10.283, 6.758], [4.834, 8.659, 7.523], [3.55, 8.438, 5.23], [7.148, 0.661, 9.701], [1.484, 5.181, 6.919], [7.299, 7.582, 7.508], [1.582, 2.358, 12.738], [7.973, 9.782, 9.232], [9.411, 3.074, 12.668], [5.354, 0.035, 5.889], [4.522, 8.817, 11.951], [2.321, 7.546, 5.852], [7.113, 0.507, 16.2], [5.379, 2.595, 17.844], [3.692, 4.361, 23.719], [6.137, 7.856, 23.767], [7.809, 0.827, 20.139], [6.457, 6.104, 21.955], [7.574, 0.856, 22.235], [0.003, 5.527, 17.331], [3.736, 6.1, 21.759], [7.815, 6.227, 18.294], [2.684, 7.866, 20.198], [8.99, 9.603, 21.758], [7.574, 4.355, 22.241], [8.944, 7.856, 23.716], [3.691, 0.856, 23.71], [2.325, 7.853, 22.236], [6.132, 0.851, 23.76], [1.501, 4.351, 18.218], [5.112, 4.393, 19.786], [0.175, 2.555, 17.789], [9.262, 9.644, 19.657], [5.314, 9.586, 17.9], [8.938, 0.858, 23.711], [8.391, 8.75, 14.427], [0.938, 7.82, 17.547], [10.238, 6.103, 23.344], [10.347, 7.809, 19.36], [2.325, 4.355, 22.241], [4.99, 9.602, 23.338], [6.456, 2.606, 21.952], [1.21, 9.604, 21.957], [6.567, 4.559, 18.24], [2.765, 2.581, 18.321], [6.136, 4.351, 23.77], [1.595, 8.113, 15.641], [8.984, 2.609, 21.758], [4.988, 6.102, 23.346], [2.322, 0.856, 22.239], [3.735, 2.612, 21.76], [9.245, 6.1, 19.657], [7.577, 7.853, 22.24], [4.142, 2.652, 19.75], [1.206, 6.103, 21.95], [10.428, 0.911, 19.936], [2.318, 9.419, 18.102], [7.821, 4.218, 19.931], [9.314, 2.594, 19.615], [8.942, 4.361, 23.716], [3.738, 9.601, 21.754], [1.205, 2.604, 21.949], [2.605, 0.743, 20.091], [7.884, 7.905, 20.143], [2.594, 4.439, 20.042], [2.56, 4.225, 16.457], [3.805, 2.732, 16.353], [5.14, 7.875, 19.836], [10.237, 9.603, 23.346], [3.845, 6.197, 19.616], [0.887, 7.852, 23.766], [0.881, 0.856, 23.768], [4.987, 2.604, 23.345], [7.733, 4.182, 16.688], [0.885, 4.352, 23.767], [10.389, 4.392, 19.694], [3.694, 7.854, 23.709], [3.838, 9.497, 19.591], [10.236, 2.604, 23.343], [6.582, 7.888, 18.427], [5.266, 6.158, 17.959], [6.542, 0.748, 18.414], [6.461, 9.602, 21.947], [8.984, 6.106, 21.758], [7.842, 9.608, 18.245], [9.576, 7.951, 16.696], [9.129, 0.831, 16.537], [9.863, 9.745, 13.45], [5.095, 0.836, 19.818], [0.702, 6.48, 13.658], [10.347, 10.173, 17.799], [9.466, 4.516, 15.89], [8.855, 6.175, 14.932], [1.455, 0.873, 18.394], [6.914, 7.831, 16.188], [2.292, 9.93, 15.213], [4.148, 9.268, 15.237], [5.091, 4.134, 15.314], [9.069, 2.391, 15.139], [3.891, 6.053, 16.043], [4.439, 1.914, 14.575], [6.078, 9.566, 15.28], [2.453, 1.056, 16.365], [0.47, 4.274, 14.377], [2.34, 6.324, 18.145]]}, "structure_after_r2SCAN": {"cell_angstrom": [10.5, 10.5, 29.0], "elements": "Si Si O O Si O O Si O Si Si Si O O O O Si Si O O O O Si O O O O O Si O Si O O O O O Si O Si O Si O O O O O O O O O Si O Si Si Si Si O Si O O O O O Si Si O O O O O O Si O O O O O O Hf O O O O O Hf O O Hf O Hf O O Hf O O O Hf Hf O Hf Hf O O Hf O O O O Hf Hf O Hf Hf Hf O O O O Hf O O O O O O O Hf O Hf Hf O O Hf O O O O Hf Hf Hf O Hf O O O O Zr Zr O Na O Zr O Zr O Zr O O O Na O Zr O O O", "tags": "100111101110010111010010101001011010100111000111111010001110000100111010112212212112222221111121121222211212222121211112221111112122212121211122111111111111111111111", "positions_angstrom": [[5.532, 3.13, 13.957], [10.06, 7.42, 6.328], [2.42, 7.739, 7.467], [3.817, 7.895, 9.645], [0.598, 3.512, 12.876], [0.68, 3.618, 9.396], [6.556, 4.364, 10.597], [6.4, 3.985, 6.875], [6.255, 0.291, 10.905], [2.364, 0.948, 12.141], [8.58, 2.166, 13.518], [7.18, 6.887, 6.022], [9.618, 8.591, 7.38], [1.785, 10.238, 13.088], [2.889, 2.609, 8.391], [0.925, 9.062, 9.758], [0.114, 4.854, 10.279], [7.743, 3.801, 9.649], [6.654, 5.325, 5.932], [0.792, 4.685, 11.755], [2.307, 5.9, 5.671], [6.117, 7.909, 5.291], [5.094, 4.642, 11.218], [0.992, 3.598, 6.865], [4.068, 4.182, 10.058], [8.722, 7.001, 5.462], [0.447, 6.437, 9.986], [6.251, 1.048, 8.439], [8.091, 9.01, 7.745], [7.953, 2.158, 9.88], [3.432, 8.661, 8.317], [3.978, 0.816, 12.082], [10.408, 8.144, 12.043], [0.709, 1.144, 8.312], [4.925, 3.836, 12.599], [4.889, 4.062, 7.444], [8.614, 7.499, 15.477], [2.571, 5.163, 8.145], [4.986, 8.916, 5.916], [2.309, 7.457, 11.605], [1.502, 0.022, 9.248], [8.429, 1.84, 17.861], [0.806, 8.001, 5.424], [0.138, 6.085, 7.089], [6.625, 2.439, 6.294], [6.177, 10.173, 13.377], [8.765, 0.666, 12.917], [0.131, 10.333, 15.035], [1.816, 0.798, 10.626], [9.02, 4.653, 10.148], [3.892, 7.559, 11.202], [2.778, 10.134, 8.31], [0.882, 7.785, 10.803], [1.266, 2.675, 8.2], [3.678, 4.028, 8.511], [6.469, 0.862, 6.814], [4.732, 6.214, 11.516], [5.256, 10.293, 12.079], [7.076, 2.737, 13.547], [7.447, 4.266, 8.074], [7.717, 10.283, 6.758], [4.834, 8.659, 7.523], [3.55, 8.438, 5.23], [7.199, 0.686, 9.674], [1.484, 5.181, 6.919], [7.299, 7.582, 7.508], [1.74, 2.35, 12.699], [8.009, 9.794, 9.218], [9.572, 3.027, 12.569], [5.354, 0.035, 5.889], [4.635, 8.798, 11.89], [2.321, 7.546, 5.852], [7.267, 0.418, 16.054], [5.583, 2.482, 17.706], [3.916, 4.247, 23.54], [6.362, 7.741, 23.587], [8.023, 0.71, 19.966], [6.681, 5.989, 21.775], [7.798, 0.741, 22.055], [0.153, 5.46, 17.26], [3.96, 5.986, 21.579], [8.004, 6.117, 18.12], [2.888, 7.763, 20.004], [9.215, 9.489, 21.578], [7.799, 4.24, 22.061], [9.169, 7.742, 23.536], [3.915, 0.742, 23.53], [2.55, 7.738, 22.057], [6.357, 0.737, 23.58], [1.698, 4.242, 18.083], [5.331, 4.286, 19.636], [0.392, 2.491, 17.661], [9.467, 9.539, 19.484], [5.504, 9.494, 17.711], [9.163, 0.743, 23.532], [8.487, 8.664, 14.308], [1.123, 7.673, 17.392], [10.463, 5.989, 23.164], [10.552, 7.706, 19.192], [2.55, 4.24, 22.061], [5.215, 9.487, 23.159], [6.68, 2.491, 21.773], [1.435, 9.49, 21.777], [6.748, 4.46, 18.075], [2.973, 2.476, 18.169], [6.36, 4.236, 23.591], [1.748, 7.962, 15.478], [9.209, 2.494, 21.579], [5.212, 5.988, 23.167], [2.547, 0.741, 22.06], [3.96, 2.497, 21.581], [9.454, 5.978, 19.466], [7.801, 7.739, 22.061], [4.364, 2.543, 19.585], [1.431, 5.989, 21.77], [10.647, 0.812, 19.779], [2.504, 9.31, 17.885], [8.043, 4.112, 19.741], [9.535, 2.49, 19.455], [9.167, 4.247, 23.537], [3.963, 9.487, 21.575], [1.43, 2.49, 21.77], [2.813, 0.616, 19.901], [8.101, 7.796, 19.958], [2.817, 4.331, 19.867], [2.705, 4.11, 16.297], [3.969, 2.638, 16.222], [5.348, 7.784, 19.665], [10.462, 9.489, 23.166], [4.056, 6.096, 19.442], [1.112, 7.737, 23.587], [1.106, 0.741, 23.588], [5.212, 2.49, 23.166], [7.907, 4.042, 16.541], [1.11, 4.237, 23.587], [10.611, 4.281, 19.576], [3.919, 7.74, 23.529], [4.033, 9.389, 19.399], [10.461, 2.49, 23.164], [6.789, 7.782, 18.274], [5.451, 6.055, 17.807], [6.738, 0.652, 18.262], [6.686, 9.488, 21.767], [9.209, 5.991, 21.578], [8.039, 9.506, 18.068], [9.745, 7.865, 16.531], [9.278, 0.691, 16.395], [9.942, 9.675, 13.323], [5.304, 0.717, 19.666], [0.916, 6.46, 13.642], [10.526, 10.086, 17.652], [9.636, 4.432, 15.791], [8.974, 6.064, 14.82], [1.647, 0.774, 18.225], [7.063, 7.71, 16.069], [2.423, 9.803, 15.101], [4.273, 9.145, 15.079], [5.265, 4.074, 15.255], [9.253, 2.283, 15.02], [4.05, 5.981, 15.896], [4.671, 1.837, 14.473], [6.206, 9.458, 15.195], [2.611, 0.97, 16.201], [0.622, 4.24, 14.302], [2.543, 6.209, 17.971]]}, "run_times": ["melt and quench of 2 cells with the learned potential PET-MAD, 64 runs (165 atoms): 2,110 to 6,546 s each on 4 vCPUs (AMD EPYC, Intel Xeon).", "r²SCAN relaxation, 128 runs (165 atoms): 109 to 1,124 s each on 16 vCPUs (AMD EPYC, Intel Xeon).", "HSE06 single point, 4 runs (165 atoms): 453 to 757 s each on 16 vCPUs (AMD EPYC)."]}